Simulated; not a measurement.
{"formula": "FeAl", "space_group": "P2_1/m", "property": "orbital make-up of the electronic states", "method": {"name": "r²SCAN, with Löwdin's projections of the states", "program": "our DFT code", "known_error": "In our tests on 61 crystals, our DFT code and VASP agreed within 0.05 eV on a centre and 1 point on a share nine times in ten, but another choice of orbitals often changes a share by 10 to 60% of itself, and typically moves a centre by 0.1 eV, or by 0.3 for an early metal's d and 0.7 for a metal's p."}, "notes": ["Our DFT code projects the states on free atoms' orbitals, made orthogonal by Löwdin's method, and our own script averages over energy, so counts and shares are approximate.", "A shell's centre is the mean energy of the middle 80% of its filled states, over all its element's atoms, and its marks are the means around their 10% and 90% points. Its count includes its share of the bonds, so a formally empty shell has one too.", "Energies are from the Fermi level, and states are counted down to −12 eV, or −17 for Al 3p. A shell may have gaps between its marks, so its centre is a mean and needn't be a level. Weight in a distant band can pull a mark far out, and the centre too.", "Densities of states are of both spins, and are converged to about 5%, except beside narrow peaks and in dips. Those at the Fermi level are averaged over about 0.1 eV, so beside a steep edge they take in its tail.", "The rest of the states lies in shells that aren't named, such as most elements' outer s, or in no orbital, as between the atoms. Most metals' empty p shells aren't projected on, so their neighbours' counts and shares take in part of that weight.", "The remaining notes are on the crystal's structure and ground state.", "r²SCAN puts the magnetic metals Cr, Fe and Co too low in energy beside many of their compounds, so one that has been made can seem unstable, most of all where that element is among its competing phases.", "r²SCAN can give a metal moments that are too large, or that the real one lacks, and can choose the wrong order."], "caution": "The crystal's structure or ground state is in some doubt; see the notes after the results.", "values": {"filled_shells": {"Fe 3d": {"electrons_per_atom": 6.9, "centre_eV": -2.52, "lower_mark_eV": -4.5, "upper_mark_eV": -0.8}, "Al 3p": {"electrons_per_atom": 2.4, "centre_eV": -4.15, "lower_mark_eV": -8.1, "upper_mark_eV": -1.1}}, "states_at_the_fermi_level_per_eV_per_atom": 0.53, "mean_states_per_eV_per_atom_in_ranges_from_the_fermi_level": {"−1.5 to 0 eV": 0.73, "−0.3 to 0 eV": 0.47, "0 to 0.3 eV": 0.49, "0 to 1.5 eV": 0.53}, "shares_at_the_fermi_level_percent": {"Fe 3d": 74, "Al 3p": 18, "the rest": 8}, "states_at_the_fermi_level_per_eV_per_atom_of_its_element": {"Fe 3d": 0.79, "Al 3p": 0.19}}, "structure": {"cell": {"a": 4.837, "b": 4.186, "c": 5.065, "beta": 97.42}, "sites": [["Fe", "2e", 0.0867, 0.25, 0.4138], ["Fe", "2e", 0.6212, 0.25, 0.1645], ["Al", "2e", 0.1365, 0.25, 0.9191], ["Al", "2e", 0.6048, 0.25, 0.6593]], "relaxed_in": "r²SCAN", "starting_structure": "a calculated one from the Alexandria database"}, "ground_state": {"method": "r²SCAN", "program": "our DFT code", "energy_above_hull_meV_per_atom": 24, "magnetic_order": "antiferromagnetic"}, "notes_on_the_results": {"notes": ["Within 1.5 eV of the Fermi level the density of states, per eV and atom and averaged over about 0.1 eV, is highest (1.21) at −1.40 eV. Within 1.5 eV of the Fermi level it is lowest (0.37) at −0.35 eV.", "The remaining notes are on the crystal's structure and ground state.", "The crystal's relaxation began in space group P2_13 with 8 atoms in the primitive cell, and didn't keep that symmetry.", "Another structure of this formula, one built by analogy with a form of FeGa, in space group R-3m, lies 13 meV per atom below the crystal.", "Against the structure on which the magnetic orders were first compared, the lowest one's relaxation strains the crystal by up to 11.9% and shifts atoms by up to 0.59 Å."]}, "run_times": {"this_property": ["Our DFT code, r²SCAN single point with density of states (16 atoms, 270 k-points, 1,440-point k-mesh for the density of states, spin-polarised): 66 s on 16 vCPUs (AMD EPYC)."]}}